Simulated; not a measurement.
{"formula": "UAl3", "space_group": "Pm-3m", "property": "relaxed structure and ground state", "method": {"name": "revPBE+D3", "program": "dft", "in_general": "The crystal is relaxed with density functional theory in a plane-wave PAW code, using revPBE+D3, with spin. That is revPBE, a GGA functional, with the D3(BJ) correction for dispersion forces. DFT starts from a learned potential's guess (PET-MAD or PET-OMat) where that lies near the starting structure, and from the starting structure too where the guess goes far. A few collinear magnetic orders are tried wherever a moment survives, and the relaxation keeps the starting symmetry unless such an order lowers it. All this is at 0 K, for perfectly ordered crystals, without zero-point energy, spin–orbit coupling or a Hubbard U.", "caveats": ["The moments on uranium are the spins alone, without the orbital moment, which opposes the spin and is usually as large or larger. The real moments on uranium, and their order, may be quite different, and in many such metals they vanish.", "Spin–orbit coupling, which is left out, splits the 5f bands of uranium, and DFT can miss strong correlation in them, so the real states at the Fermi level may be quite different."]}, "notes": ["The moments on uranium are the spins alone, without the orbital moment, which opposes the spin and is usually as large or larger. The real moments on uranium, and their order, may be quite different, and in many such metals they vanish.", "Uranium has no stable isotope, so this crystal is radioactive."], "caution": "Some of these results are doubtful; see the notes after them.", "structure": {"cell": {"a": 4.197}, "sites": [["U", "1a", 0, 0, 0], ["Al", "3c", 0, 0.5, 0.5]], "relaxed_in": "revPBE+D3", "starting_structure": "a calculated one from the Materials Project", "before_relaxation": {"space_group": "Pm-3m", "cell": {"a": 4.28}, "sites": [["U", "1a", 0, 0, 0], ["Al", "3c", 0, 0.5, 0.5]]}}, "values": {"volume_Å3_per_atom": 18.48, "density_g_per_cm3": 7.17, "formation_energy_eV_per_atom": -0.058, "band_gap_eV": 0.0, "magnetic_order": "antiferromagnetic", "net_spin_moment_μB_per_formula_unit": 0.0, "largest_atomic_spin_moment_μB": 1.96}, "notes_on_the_results": {"notes": ["Relaxed UAl₃: space group Pm-3m, 4 atoms in the primitive cell, 18.48 Å³ per atom, 7.17 g/cm³", "Neighbours: U has 12 Al at 2.97 Å [cuboctahedron]. Al has 4 U at 2.97 Å and 8 Al at 2.97 Å [cuboctahedron].", "Formation energy: −0.058 eV per atom, from α-U (space group Cmcm) and fcc Al (space group Fm-3m).", "Magnetism: antiferromagnetic, with no net moment. Spins are opposed in all of the U–U pairs at 4.20 Å and in none at 5.93 Å. The spins form alternating (111) layers, 2.4 Å apart. The moments within atomic spheres, whose radii are about 0.4 of each atom's shortest bond and so grow with it, are U ±1.96 μB.", "This is the lowest state found from five collinear starts. On the structure relaxed from parallel spins, rougher runs with fewer k-points give the states these energies in meV per U, by the share of U–U pairs that are opposed: this order (all at 4.18 Å), −73; 2/3 at 4.18 Å, −5.3; parallel, 0; 1/3 at 4.18 Å, +0.9. With each relaxed and with the full k-points, this state lies 66 meV per U below parallel spins. The list leaves out the state without moments, which lies at +110.", "The fillings of the 5f orbitals in these states weren't compared, so some of the difference between them may not be a coupling of the spins. A test from parallel spins can end in the filling that they have here, and so can't rule that out.", "Band gap (revPBE+D3): none, so it is a metal. The density of states at the Fermi level, averaged over about 0.1 eV, is 1.61 per eV per atom. Spin–orbit coupling, which is left out, splits the 5f bands of uranium, and DFT can miss strong correlation in them, so the real states at the Fermi level may be quite different."]}, "run_times": {"this_calculation": ["revPBE+D3 single point, 8 runs: from 2 s (4 atoms, 108 k-points, spin-polarised) to 17 s (8 atoms, 9×9×9 k-mesh, spin-polarised) on 4 vCPUs, summing to 59 s.", "revPBE+D3 relaxation, 3 runs (spin-polarised): from 7 s (4 atoms, 500 k-points, 5 steps) to 40 s (4 atoms, 2,916 k-points, 4 steps) on 4 vCPUs, summing to 73 s.", "revPBE+D3 single point with band energies (8 atoms, 9×9×9 k-mesh, bands at 68 k-points, spin-polarised): 23 s on 4 vCPUs (Intel Xeon).", "s-dftd3, D3 dispersion energies at several volumes (4 atoms): 2 s on 4 vCPUs (AMD EPYC).", "Together these used 10 vCPU-minutes."]}}